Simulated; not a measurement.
{"series": "Ions by the loss of OMe from GeMe(OMe)ₙ, in the gas", "what_changes": "the number of OMe ligands, n", "about": "These values are gathered from the members' own records, and the series may have further members that aren't given here. A pair of members is compared in the methods that have both. The methods disagree on it if two put it in opposite orders, each by more than any stated margin, and it's otherwise too close to tell if one is within that margin. Signs are counted likewise. A percentage is null where the mean size is within the margin. Agreement between methods doesn't show that they're right.", "quantities": [{"quantity": "the threshold at 0 K of dissociative attachment, with the electron on what is lost, in eV", "methods_and_checks": ["A threshold is the least energy that an electron has to bring for the parts at rest, with no barrier or resonance calculated, and a negative one means that the step gives out energy. Single points in PySCF, in a triple-zeta basis with diffuse functions (quadruple zeta for CCSD(T)), on ωB97X-D3(BJ) structures, with a shared spin–orbit shift and, unless the value is vertical, zero-point energy. A member may never have been made. Each ion has the lowest form that any start reached. Other isomers weren't searched for, and may lie lower. Thresholds of attachment aren't checked against measurements."], "members": [{"member": "e⁻ + GeMe(OMe) → GeMe + OCH3⁻", "ωB97M-V": 2.35, "PBE0-D3(BJ)": 2.31, "r²SCAN-D4": 2.32, "B2GP-PLYP-D3(BJ)": 2.42, "CCSD(T)": 2.4}, {"member": "e⁻ + GeMe(OMe)2 → GeMe(OMe) + OCH3⁻", "ωB97M-V": 0.57, "PBE0-D3(BJ)": 0.7, "r²SCAN-D4": 0.75, "B2GP-PLYP-D3(BJ)": 0.68, "CCSD(T)": 0.65}, {"member": "e⁻ + GeMe(OMe)3 → GeMe(OMe)2 + OCH3⁻", "ωB97M-V": 2.45, "PBE0-D3(BJ)": 2.34, "r²SCAN-D4": 2.26, "B2GP-PLYP-D3(BJ)": 2.51}], "agreement": {"margin": 0.05, "all methods": {"on_each_member's_sign": {"agree": 3, "disagree": 0}, "on_each_pair's_order": {"agree": 2, "disagree": 1}}, "PBE0-D3(BJ) against ωB97M-V": {"on_each_member's_sign": {"agree": 3, "disagree": 0}, "on_each_pair's_order": {"agree": 2, "disagree": 0, "too_close_to_tell": 1}, "mean_difference": -0.00667, "mean_absolute_difference_as_percent_of_the_mean_size": 5.2, "mean_absolute_difference_in_changes_between_members_as_percent_of_their_mean_size": 12.8}, "r²SCAN-D4 against ωB97M-V": {"on_each_member's_sign": {"agree": 3, "disagree": 0}, "on_each_pair's_order": {"agree": 2, "disagree": 1}, "mean_difference": -0.0133, "mean_absolute_difference_as_percent_of_the_mean_size": 7.4, "mean_absolute_difference_in_changes_between_members_as_percent_of_their_mean_size": 19.7}, "B2GP-PLYP-D3(BJ) against ωB97M-V": {"on_each_member's_sign": {"agree": 3, "disagree": 0}, "on_each_pair's_order": {"agree": 3, "disagree": 0}, "mean_difference": 0.08, "mean_absolute_difference_as_percent_of_the_mean_size": 4.5, "mean_absolute_difference_in_changes_between_members_as_percent_of_their_mean_size": 2.7}, "CCSD(T) against ωB97M-V": {"on_each_member's_sign": {"agree": 2, "disagree": 0}, "on_each_pair's_order": {"agree": 1, "disagree": 0}, "mean_difference": 0.065, "mean_absolute_difference_as_percent_of_the_mean_size": 4.5, "mean_absolute_difference_in_changes_between_members_as_percent_of_their_mean_size": 1.7}}}, {"quantity": "the threshold at 0 K of dissociative ionisation, in eV", "methods_and_checks": ["A threshold is the least energy that an electron has to bring for the parts at rest, with no barrier or resonance calculated, and a negative one means that the step gives out energy. Single points in PySCF, in a triple-zeta basis with diffuse functions (quadruple zeta for CCSD(T)), on ωB97X-D3(BJ) structures, with a shared spin–orbit shift and, unless the value is vertical, zero-point energy. A member may never have been made. Each ion has the lowest form that any start reached. Other isomers weren't searched for, and may lie lower. The check that follows covers only the members that are marked as within it. On 16 measured thresholds of dissociative ionisation (of halomethanes, three hydrides and three carbonyls), ωB97M-V is off by a mean of 0.25 eV (2.1%), which passes the limit of 3% that was set beforehand, as do its trends."], "members": [{"member": "e⁻ + GeMe(OMe) → GeMe⁺ + OCH3 + 2 e⁻", "ωB97M-V": 10.71, "PBE0-D3(BJ)": 10.7, "r²SCAN-D4": 10.83, "B2GP-PLYP-D3(BJ)": 10.87, "CCSD(T)": 10.95}, {"member": "e⁻ + GeMe(OMe)2 → GeMe(OMe)⁺ + OCH3 + 2 e⁻", "ωB97M-V": 10.28, "PBE0-D3(BJ)": 10.2, "r²SCAN-D4": 10.21, "B2GP-PLYP-D3(BJ)": 10.35, "CCSD(T)": 10.51}, {"member": "e⁻ + GeMe(OMe)3 → GeMe(OMe)2⁺ + OCH3 + 2 e⁻", "ωB97M-V": 10.49, "PBE0-D3(BJ)": 10.33, "r²SCAN-D4": 10.32, "B2GP-PLYP-D3(BJ)": 10.52}], "agreement": {"margin": 0.05, "all methods": {"on_each_member's_sign": {"agree": 3, "disagree": 0}, "on_each_pair's_order": {"agree": 3, "disagree": 0}}, "PBE0-D3(BJ) against ωB97M-V": {"on_each_member's_sign": {"agree": 3, "disagree": 0}, "on_each_pair's_order": {"agree": 3, "disagree": 0}, "mean_difference": -0.0833, "mean_absolute_difference_as_percent_of_the_mean_size": 0.8, "mean_absolute_difference_in_changes_between_members_as_percent_of_their_mean_size": 34.9}, "r²SCAN-D4 against ωB97M-V": {"on_each_member's_sign": {"agree": 3, "disagree": 0}, "on_each_pair's_order": {"agree": 3, "disagree": 0}, "mean_difference": -0.04, "mean_absolute_difference_as_percent_of_the_mean_size": 1.1, "mean_absolute_difference_in_changes_between_members_as_percent_of_their_mean_size": 67.4}, "B2GP-PLYP-D3(BJ) against ωB97M-V": {"on_each_member's_sign": {"agree": 3, "disagree": 0}, "on_each_pair's_order": {"agree": 3, "disagree": 0}, "mean_difference": 0.0867, "mean_absolute_difference_as_percent_of_the_mean_size": 0.8, "mean_absolute_difference_in_changes_between_members_as_percent_of_their_mean_size": 30.2}, "CCSD(T) against ωB97M-V": {"on_each_member's_sign": {"agree": 2, "disagree": 0}, "on_each_pair's_order": {"agree": 1, "disagree": 0}, "mean_difference": 0.235, "mean_absolute_difference_as_percent_of_the_mean_size": 2.2, "mean_absolute_difference_in_changes_between_members_as_percent_of_their_mean_size": 2.3}}}, {"quantity": "the threshold at 0 K of dissociative attachment, with the electron on what remains, in eV", "methods_and_checks": ["A threshold is the least energy that an electron has to bring for the parts at rest, with no barrier or resonance calculated, and a negative one means that the step gives out energy. Single points in PySCF, in a triple-zeta basis with diffuse functions (quadruple zeta for CCSD(T)), on ωB97X-D3(BJ) structures, with a shared spin–orbit shift and, unless the value is vertical, zero-point energy. A member may never have been made. Each ion has the lowest form that any start reached. Other isomers weren't searched for, and may lie lower. Thresholds of attachment aren't checked against measurements."], "members": [{"member": "e⁻ + GeMe(OMe) → GeMe⁻ + OCH3", "ωB97M-V": 3.1, "PBE0-D3(BJ)": 2.83, "r²SCAN-D4": 2.74, "B2GP-PLYP-D3(BJ)": 3.17, "CCSD(T)": 3.12}, {"member": "e⁻ + GeMe(OMe)2 → GeMe(OMe)⁻ + OCH3", "ωB97M-V": 1.71, "PBE0-D3(BJ)": 1.64, "r²SCAN-D4": 1.63, "B2GP-PLYP-D3(BJ)": 1.85, "CCSD(T)": 1.83}, {"member": "e⁻ + GeMe(OMe)3 → GeMe(OMe)2⁻ + OCH3", "ωB97M-V": 1.87, "PBE0-D3(BJ)": 1.83, "r²SCAN-D4": 1.76, "B2GP-PLYP-D3(BJ)": 2.07}], "agreement": {"margin": 0.05, "all methods": {"on_each_member's_sign": {"agree": 3, "disagree": 0}, "on_each_pair's_order": {"agree": 3, "disagree": 0}}, "PBE0-D3(BJ) against ωB97M-V": {"on_each_member's_sign": {"agree": 3, "disagree": 0}, "on_each_pair's_order": {"agree": 3, "disagree": 0}, "mean_difference": -0.127, "mean_absolute_difference_as_percent_of_the_mean_size": 5.7, "mean_absolute_difference_in_changes_between_members_as_percent_of_their_mean_size": 16.5}, "r²SCAN-D4 against ωB97M-V": {"on_each_member's_sign": {"agree": 3, "disagree": 0}, "on_each_pair's_order": {"agree": 3, "disagree": 0}, "mean_difference": -0.183, "mean_absolute_difference_as_percent_of_the_mean_size": 8.2, "mean_absolute_difference_in_changes_between_members_as_percent_of_their_mean_size": 20.1}, "B2GP-PLYP-D3(BJ) against ωB97M-V": {"on_each_member's_sign": {"agree": 3, "disagree": 0}, "on_each_pair's_order": {"agree": 3, "disagree": 0}, "mean_difference": 0.137, "mean_absolute_difference_as_percent_of_the_mean_size": 6.1, "mean_absolute_difference_in_changes_between_members_as_percent_of_their_mean_size": 9.4}, "CCSD(T) against ωB97M-V": {"on_each_member's_sign": {"agree": 2, "disagree": 0}, "on_each_pair's_order": {"agree": 1, "disagree": 0}, "mean_difference": 0.07, "mean_absolute_difference_as_percent_of_the_mean_size": 2.9, "mean_absolute_difference_in_changes_between_members_as_percent_of_their_mean_size": 7.2}}}]}